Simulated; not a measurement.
{"formula": "C22H26F6N6O8PtS2", "space_group": "P-1", "property": "electric field gradients and quadrupole couplings", "method": {"name": "r²SCAN+rVV10", "program": "dft", "known_error": "In our tests on 74 crystals, 83 quadrupole couplings of various elements lay typically 10% from the measured ones, and within 25% four times in five, though small ones can be far off."}, "notes": ["The gradients are for atoms at rest. Vzz is the tensor's principal value of largest size. A coupling is the size of eQVzz/h, for the isotope's tabulated quadrupole moment Q (Stone, IAEA, INDC(NDS)-0833, 2021). A site's number counts its element's sites in the structure's order.", "Spin–orbit coupling is left out, which can move the gradients at and beside Pt. In our tests it moved some heavy elements' by next to nothing, and Bi's in Bi₂Se₃ by over half.", "Our tests had no ²H, and no ¹⁴N in a molecule. Where water or a CH₃, NH₃ or NH₄ group turns, a measured coupling is an average, and can be far smaller.", "The remaining notes are on the crystal's structure and ground state.", "In a crystal of molecules, the gap in r²SCAN+rVV10 was typically 35 to 45% narrower than by G₀W₀ in our tests.", "With spin–orbit coupling a gap in r²SCAN+rVV10 is usually too narrow, so it needn't be nearer the real one than the gap without."], "caution": "Some of these results are doubtful; see the notes after them.", "structure": {"cell": {"a": 7.681, "b": 9.507, "c": 10.12, "alpha": 96.37, "beta": 103.27, "gamma": 98.98}, "sites": [["N", "2i", 0.1757, 0.867, 0.9926], ["N", "2i", 0.2117, 0.0934, 0.1557], ["N", "2i", 0.3305, 0.6897, 0.9277], ["H", "2i", 0.0931, 0.678, 0.6466], ["H", "2i", 0.1104, 0.3758, -0.0023], ["H", "2i", 0.1955, 0.4663, 0.5032], ["H", "2i", 0.2173, 0.1809, 0.2245], ["H", "2i", 0.3158, 0.5888, 0.8753], ["H", "2i", 0.3396, 0.7634, 0.5405], ["H", "2i", 0.3938, 0.5294, 0.1465], ["H", "2i", 0.3608, 0.9184, 0.7657], ["H", "2i", 0.4375, 0.5743, 0.3965], ["H", "2i", 0.4519, 0.7366, 0.9948], ["H", "2i", 0.4234, 0.214, 0.4238], ["H", "2i", 0.4655, 0.0122, 0.6594], ["H", "2i", 0.4574, 0.6895, 0.6793], ["Pt", "1a", 0, 0, 0], ["C", "2i", 0.0075, 0.6598, 0.8324], ["C", "2i", 0.015, 0.3665, 0.3093], ["C", "2i", 0.03, 0.172, 0.6738], ["C", "2i", 0.1287, 0.3981, 0.1078], ["C", "2i", 0.1803, 0.7437, 0.9217], ["C", "2i", 0.1761, 0.4493, 0.3926], ["C", "2i", 0.2874, 0.4832, 0.1916], ["C", "2i", 0.3117, 0.5083, 0.3334], ["C", "2i", 0.3543, 0.0358, 0.1726], ["C", "2i", 0.4625, 0.7817, 0.624], ["C", "2i", 0.4744, 0.9214, 0.7168], ["O", "2i", 0.2504, 0.4187, 0.7572], ["O", "2i", 0.3148, 0.2187, 0.8816], ["O", "2i", 0.3528, 0.9204, 0.0857], ["O", "2i", 0.3617, 0.2199, 0.6494], ["S", "2i", 0.2667, 0.2674, 0.749], ["F", "2i", 0.0303, 0.7964, 0.4524], ["F", "2i", 0.0195, 0.0293, 0.6631], ["F", "2i", 0.0824, 0.79, 0.2508]], "relaxed_in": "r²SCAN+rVV10", "starting_structure": "a measured one from the Crystallography Open Database"}, "values": {"sites": {"N1": {"Vzz_1e21_V_per_m2": 12.7, "asymmetry": 0.55, "Vzz_axis": "towards a neighbouring O", "isotope": "14N", "quadrupole_coupling_size_MHz": 6.26, "highest_NQR_line_MHz": 5.55}, "N2": {"Vzz_1e21_V_per_m2": 2.69, "asymmetry": 0.5, "Vzz_axis": "at 39° to the line to its nearest atom, an H", "isotope": "14N", "quadrupole_coupling_size_MHz": 1.33, "highest_NQR_line_MHz": 1.16}, "N3": {"Vzz_1e21_V_per_m2": -6.03, "asymmetry": 0.6, "Vzz_axis": "at 86° to the line to its nearest atom, an H", "isotope": "14N", "quadrupole_coupling_size_MHz": 2.98, "highest_NQR_line_MHz": 2.68}, "H1": {"Vzz_1e21_V_per_m2": 2.9, "asymmetry": 0.07, "isotope": "2H", "quadrupole_coupling_size_MHz": 0.2, "highest_NQR_line_MHz": 0.154}, "H2": {"Vzz_1e21_V_per_m2": 2.83, "asymmetry": 0.07, "isotope": "2H", "quadrupole_coupling_size_MHz": 0.196, "highest_NQR_line_MHz": 0.15}, "H3": {"Vzz_1e21_V_per_m2": 2.79, "asymmetry": 0.06, "isotope": "2H", "quadrupole_coupling_size_MHz": 0.193, "highest_NQR_line_MHz": 0.148}, "H4": {"Vzz_1e21_V_per_m2": 3.56, "asymmetry": 0.1, "isotope": "2H", "quadrupole_coupling_size_MHz": 0.246, "highest_NQR_line_MHz": 0.191}, "H5": {"Vzz_1e21_V_per_m2": 3.07, "asymmetry": 0.19, "isotope": "2H", "quadrupole_coupling_size_MHz": 0.212, "highest_NQR_line_MHz": 0.169}, "H6": {"Vzz_1e21_V_per_m2": 2.82, "asymmetry": 0.03, "isotope": "2H", "quadrupole_coupling_size_MHz": 0.195, "highest_NQR_line_MHz": 0.147}, "H7": {"Vzz_1e21_V_per_m2": 2.91, "asymmetry": 0.06, "isotope": "2H", "quadrupole_coupling_size_MHz": 0.201, "highest_NQR_line_MHz": 0.154}, "H8": {"Vzz_1e21_V_per_m2": 2.71, "asymmetry": 0.06, "isotope": "2H", "quadrupole_coupling_size_MHz": 0.188, "highest_NQR_line_MHz": 0.143}, "H9": {"Vzz_1e21_V_per_m2": 2.83, "asymmetry": 0.05, "isotope": "2H", "quadrupole_coupling_size_MHz": 0.196, "highest_NQR_line_MHz": 0.149}, "H10": {"Vzz_1e21_V_per_m2": 3.08, "asymmetry": 0.16, "isotope": "2H", "quadrupole_coupling_size_MHz": 0.213, "highest_NQR_line_MHz": 0.168}, "H11": {"Vzz_1e21_V_per_m2": 2.71, "asymmetry": 0.04, "isotope": "2H", "quadrupole_coupling_size_MHz": 0.187, "highest_NQR_line_MHz": 0.142}, "H12": {"Vzz_1e21_V_per_m2": 2.59, "asymmetry": 0.05, "isotope": "2H", "quadrupole_coupling_size_MHz": 0.179, "highest_NQR_line_MHz": 0.137}, "H13": {"Vzz_1e21_V_per_m2": 2.78, "asymmetry": 0.03, "isotope": "2H", "quadrupole_coupling_size_MHz": 0.192, "highest_NQR_line_MHz": 0.145}, "Pt": {"Vzz_1e21_V_per_m2": null}, "C1": {"Vzz_1e21_V_per_m2": -1.88, "asymmetry": 0.61}, "C2": {"Vzz_1e21_V_per_m2": 3.03, "asymmetry": 0.18}, "C3": {"Vzz_1e21_V_per_m2": -3.99, "asymmetry": 0.01}, "C4": {"Vzz_1e21_V_per_m2": 3.09, "asymmetry": 0.21}, "C5": {"Vzz_1e21_V_per_m2": 2.58, "asymmetry": 0.84}, "C6": {"Vzz_1e21_V_per_m2": 3.13, "asymmetry": 0.06}, "C7": {"Vzz_1e21_V_per_m2": 3.03, "asymmetry": 0.09}, "C8": {"Vzz_1e21_V_per_m2": 3.51, "asymmetry": 0.03}, "C9": {"Vzz_1e21_V_per_m2": -3.61, "asymmetry": 0.42}, "C10": {"Vzz_1e21_V_per_m2": 1.09, "asymmetry": 0.05}, "C11": {"Vzz_1e21_V_per_m2": 1.64, "asymmetry": 0.33}, "O1": {"Vzz_1e21_V_per_m2": 12.0, "asymmetry": 0.3, "isotope": "17O", "quadrupole_coupling_size_MHz": 7.45, "highest_NQR_line_MHz": 2.2}, "O2": {"Vzz_1e21_V_per_m2": 11.9, "asymmetry": 0.37, "isotope": "17O", "quadrupole_coupling_size_MHz": 7.36, "highest_NQR_line_MHz": 2.15}, "O3": {"Vzz_1e21_V_per_m2": 19.8, "asymmetry": 0.58, "isotope": "17O", "quadrupole_coupling_size_MHz": 12.3, "highest_NQR_line_MHz": 3.49}, "O4": {"Vzz_1e21_V_per_m2": 11.6, "asymmetry": 0.31, "isotope": "17O", "quadrupole_coupling_size_MHz": 7.17, "highest_NQR_line_MHz": 2.11}, "S": {"Vzz_1e21_V_per_m2": 2.42, "asymmetry": 0.51, "isotope": "33S", "quadrupole_coupling_size_MHz": 4.05, "highest_NQR_line_MHz": 2.11}, "F1": {"Vzz_1e21_V_per_m2": 27.2, "asymmetry": 0.01}, "F2": {"Vzz_1e21_V_per_m2": 27.4, "asymmetry": 0.02}, "F3": {"Vzz_1e21_V_per_m2": 27.3, "asymmetry": 0.02}}}, "ground_state": {"method": "r²SCAN+rVV10", "program": "dft", "energy_above_hull_meV_per_atom": 309, "magnetic_order": "none"}, "notes_on_the_results": {"notes": ["In 10²¹ V/m², Vzz comes out as −10.9 (asymmetry 0.86) at Pt. That isn't given as a value, since it's what is left of large parts that cancel, on which our codes have disagreed.", "By Löwdin's projections, N1's p orbital along the axis of Vzz holds 0.89 electrons, and the two across it 1.45 each on average; N2's p orbital along the axis of Vzz holds 1.24 electrons, and the two across it 1.44 each on average; N3's p orbital along the axis of Vzz holds 1.61 electrons, and the two across it 1.30 each on average. These counts move charge from anions to cations, so they compare only between sites with like neighbours, and to about 0.03 electron. In our tests such counts followed large changes of a gradient, but not always those of about 10%.", "Where the asymmetry is near 1, Vzz's sign and axis say little.", "The remaining notes are on the crystal's structure and ground state.", "The ground state's band edges weren't searched for again with spin–orbit coupling, so its gap with that may be too wide."]}, "run_times": {"this_property": ["r²SCAN+rVV10 single point with electric field gradients (71 atoms, 60 k-points): 49 s on 16 vCPUs (Intel Xeon).", "r²SCAN+rVV10 single point (71 atoms, 60 k-points): 79 s on 16 vCPUs (Intel Xeon).", "Together these used 34 vCPU-minutes."]}}